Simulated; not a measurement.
{"formula": "Mg4IrPd3", "space_group": "P4/mmm", "property": "relaxed structure and formation energy", "method": {"name": "r²SCAN", "program": "dft", "known_error": "On alloys and other crystals with few anions or none in our tests, it missed measured formation enthalpies by 0.05 eV per atom and volumes by 1.5% on average. Its competing phases and elements may have used any of our builds. Put on one zero, their energies agreed within 0.13 meV per atom in nine of ten, but about one magnetic run in fifty ended in another state."}, "notes": ["A learned potential took the relaxation's first steps, and DFT finished it. No distortion of lower symmetry was looked for, except any that an order of spins or orbitals brings, so the crystal may be unstable against one.", "The values with spin–orbit coupling rest on a further run, with no atom moved. All the others leave it out.", "The hull is built from a list of measured and predicted phases of these elements, in the same method. Most of those were relaxed by a learned potential and then loosely by DFT, which in a few left the potential's cell as it was.", "In our tests the cohesive energies of 22 transition metals missed by 0.4 eV per atom on average, and a compound carries its elements' errors in proportion.", "The states at the Fermi level are averaged over about 0.1 eV.", "A label such as Mg1 counts that element's sites, in the structure's order.", "The formation energy is relative to hcp Mg, fcc Ir and fcc Pd (ferromagnetic in r²SCAN, unlike the real metal; the moments lower that metal by about 10 meV per Pd atom)."], "caution": "Some of these results are doubtful; see the notes after them.", "structure": {"cell": {"a": 3.164, "c": 12.309}, "sites": [["Mg", "2g", 0, 0, 0.1189], ["Mg", "2g", 0, 0, 0.3735], ["Ir", "1c", 0.5, 0.5, 0], ["Pd", "1d", 0.5, 0.5, 0.5], ["Pd", "2h", 0.5, 0.5, 0.2493]], "relaxed_in": "r²SCAN", "before_relaxation": {"source": "a calculated one from the Alexandria database", "space_group": "P4/mmm", "cell": {"a": 3.206, "c": 12.332}, "sites": [["Mg", "2g", 0, 0, 0.1192], ["Mg", "2g", 0, 0, 0.3739], ["Ir", "1c", 0.5, 0.5, 0], ["Pd", "1d", 0.5, 0.5, 0.5], ["Pd", "2h", 0.5, 0.5, 0.2494]]}}, "values": {"formation_energy_eV_per_atom": -0.637, "energy_above_hull_meV_per_atom": 8, "cohesive_energy_eV_per_atom": 3.92, "band_gap_eV": 0.0, "states_at_fermi_level_per_eV_per_atom": 0.27, "unenhanced_sommerfeld_coefficient_mJ_per_K2_per_mol_of_atoms": 0.64, "density_g_per_cm3": 8.2, "volume_Å3_per_atom": 15.4, "magnetic_order": "none", "formation_energy_with_spin_orbit_eV_per_atom": -0.628, "band_gap_with_spin_orbit_eV": 0.0, "states_at_fermi_level_with_spin_orbit_per_eV_per_atom": 0.28, "dimensions_of_bonding": 3, "is_polar": false, "nearest_neighbours_Å": {"Mg–Ir": 2.67, "Mg–Pd": 2.71}, "neighbours": {"Mg1": "4 Ir at 2.67 Å, 4 Pd at 2.75 Å and 6 Mg (1 at 2.93, 1 at 3.13 and 4 at 3.16 Å)", "Mg2": "8 Pd (4 at 2.71 and 4 at 2.73 Å) and 6 Mg (1 at 3.11, 1 at 3.13 and 4 at 3.16 Å)", "Ir": "8 Mg at 2.67 Å and 2 Pd at 3.07 Å", "Pd1": "8 Mg at 2.73 Å and 6 Pd (2 at 3.09 and 4 at 3.16 Å)", "Pd2": "8 Mg (4 at 2.71 and 4 at 2.75 Å), 1 Ir at 3.07 Å and 5 Pd (1 at 3.09 and 4 at 3.16 Å)"}, "shortest_distances_of_other_pairs_Å": {"Ir–Ir": 3.16}, "lowest_mixture_of_other_formulas": [{"formula": "Mg6IrPd5", "space_group": "Cmmm", "share_of_atoms": 0.9, "formation_energy_eV_per_atom": -0.671, "structure_is_from": "Alexandria"}, {"formula": "MgIr", "space_group": "Cmce", "share_of_atoms": 0.1, "formation_energy_eV_per_atom": -0.401, "structure_is_from": "the Materials Project"}], "energy_above_that_mixture_meV_per_atom": 7}, "notes_on_the_results": {"notes": ["The crystal lies 8 meV per atom above another structure of this formula, one built by analogy with a form of Li₃Mg₄Ir, in space group P4/mmm too but with its atoms arranged differently. That structure has a formation energy of −0.645 eV per atom and 15.4 Å³ per atom, and is listed with 8 atoms in its primitive cell. On its own mesh of k-points, that structure's gap is zero in r²SCAN.", "The relaxed crystal is itself among the listed phases, one from Alexandria.", "No lower state came from starting with parallel spins."]}, "run_times": {"relaxation_and_ground_state": ["The learned potential PET-MAD, first guess at the structure, which DFT may not use (8 atoms): 11 s on 4 vCPUs (Intel Xeon).", "r²SCAN single point, 5 runs (8 atoms): from 7 s (256 k-points, light settings) to 17 s (726 k-points) on 4 vCPUs (AMD EPYC), summing to 60 s.", "r²SCAN relaxation (8 atoms, 288 k-points, 6 steps): 16 s on 4 vCPUs (AMD EPYC).", "r²SCAN relaxation (8 atoms, 726 k-points, 4 steps): 9 s on 16 vCPUs (AMD EPYC).", "r²SCAN single point with band energies (8 atoms, 392 k-points, bands at 198 k-points): 10 s on 16 vCPUs (AMD EPYC).", "r²SCAN single point with density of states (8 atoms, 243 k-points, 1,944-point k-mesh for the density of states): 13 s on 4 vCPUs (AMD EPYC).", "r²SCAN+SOC single point with density of states (8 atoms, 243 k-points, 1,944-point k-mesh for the density of states): 20 s on 16 vCPUs (AMD EPYC).", "Together these used 17 vCPU-minutes."]}}